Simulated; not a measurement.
{"formula": "ScCrCo2Sb2", "space_group": "Pmn2_1", "property": "Mössbauer parameters", "of": {"nucleus": "121Sb"}, "method": {"name": "r²SCAN", "program": "dft", "known_error": "In our tests its isomer shifts missed 16 measured ones by 0.5 mm/s on average, and its quadrupole couplings missed 83 measured ones of various elements, three of them Sb's, by 10% in the median."}, "notes": ["The parameters are for atoms at rest. Velocities are for the γ ray of 37.13 keV. The coupling is eQVzz, for the ground level's tabulated quadrupole moment Q of −543 mb (Stone, IAEA, INDC(NDS)-0833, 2021). A site's number counts its element's sites in the structure's order.", "The hyperfine field rests on the calculated magnetic order, leaves out its orbital and dipolar parts, and isn't given as a value. At Sb in Pd₂MnSb it was 15% too large (Phys. Rev. C 13, OSTI 7362589).", "The isomer shift is against InSb, from the density at the nucleus by a straight line that is fitted to the measured shifts of 16 sites. In our tests that line put InSb itself at +0.47 mm/s, and not at zero. How well it ranks similar crystals hasn't been tested.", "Spin–orbit coupling is left out, which can move the gradients at and beside Sb. In our tests it moved some heavy elements' by next to nothing, and Bi's in Bi₂Se₃ by over half.", "The gradients are those of the magnetic state, whose order, uneven filling of the orbitals or slight distortion can give a site a gradient or an asymmetry that the structure's symmetry forbids.", "The remaining notes are on the crystal's structure and ground state.", "r²SCAN puts the magnetic metals Cr, Fe and Co too low in energy beside many of their compounds, so one that has been made can seem unstable, most of all where that element is among its competing phases.", "r²SCAN can give a metal moments that are too large, or that the real one lacks, and can choose the wrong order."], "structure": {"cell": {"a": 4.24, "b": 8.435, "c": 5.965}, "sites": [["Sc", "2a", 0, 0.1244, 0], ["Cr", "2a", 0, 0.6238, 0.0202], ["Co", "2a", 0, 0.3841, 0.2655], ["Co", "2a", 0, 0.8587, 0.2395], ["Sb", "2a", 0, 0.1265, 0.4955], ["Sb", "2a", 0, 0.6224, 0.5194]], "relaxed_in": "r²SCAN", "starting_structure": "a calculated one from the Open Quantum Materials Database"}, "values": {"sites": {"Sb1": {"isomer_shift_mm_per_s": 2.44, "quadrupole_coupling_mm_per_s": 2.28, "Vzz_1e21_V_per_m2": -5.19, "asymmetry": 0.1, "Vzz_axis": "at 36° to its shortest bond (to Co)", "contact_hyperfine_field_T": null}, "Sb2": {"isomer_shift_mm_per_s": 2.3, "quadrupole_coupling_mm_per_s": -1.99, "Vzz_1e21_V_per_m2": 4.54, "asymmetry": 0.4, "Vzz_axis": "at 64° to its shortest bond (to Co)", "contact_hyperfine_field_T": null}}, "mean_isomer_shift_mm_per_s": 2.37}, "ground_state": {"method": "r²SCAN", "program": "dft", "energy_above_hull_meV_per_atom": 90, "magnetic_order": "ferrimagnetic"}, "notes_on_the_results": {"notes": ["At Sb1 the calculation gives a contact hyperfine field of −11.0 T, counted as positive along the crystal's net spin moment.", "At Sb2 the calculation gives a contact hyperfine field of +10.0 T, counted as positive along the crystal's net spin moment.", "By Löwdin's projections, Sb1's valence shell holds 1.56 s and 3.89 p electrons, of which the p orbital along the axis of Vzz holds 1.31 electrons, and the two across it 1.29 each on average; Sb2's valence shell holds 1.58 s and 3.84 p electrons, of which the p orbital along the axis of Vzz holds 1.27 electrons, and the two across it 1.29 each on average. These counts move charge from anions to cations, so they compare only between sites with like neighbours, and to about 0.03 electron. In our tests an imbalance of under 0.2 electron followed the gradient poorly. In a few test crystals an s electron was worth about −19 mm/s of shift, and a p electron +1."]}, "run_times": {"this_property": ["r²SCAN single point with electric field gradients, 2 runs (12 atoms, spin-polarised): 1.7 min (420 k-points) and 2.8 min (880 k-points) on 16 vCPUs (AMD EPYC).", "r²SCAN single point (12 atoms, 432 k-points, spin-polarised): 2.0 min on 16 vCPUs (AMD EPYC).", "Together these used 1.7 vCPU-hours."]}}